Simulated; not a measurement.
{"formula": "C18H19NO", "space_group": "P-1", "property": "spin–orbit splittings at the band edges", "method": {"name": "r²SCAN with spin–orbit coupling", "program": "dft", "known_error": "In our tests on 11 semiconductors with no atom heavier than tellurium, r²SCAN's split-off energies were typically 5% under the measured ones (in Carrier and Wei, arXiv:cond-mat/0403409), while its gaps are usually too narrow, and its spin splittings have had only one test against measurement (Sakano et al., arXiv:1205.3005)."}, "notes": ["The bands, and so the gap, were made self-consistent with spin–orbit coupling, with no atom moved.", "The crystal has an inversion, which with time reversal keeps every level twofold, so no band's spins are split.", "Coordinates of k are in the reciprocal axes of the conventional cell.", "The remaining notes are on the crystal's structure and ground state.", "In a crystal of molecules, the gap in r²SCAN+rVV10 was typically 35 to 45% narrower than by G₀W₀ in our tests."], "values": {"r²SCAN_gap_without_the_coupling_eV": 3.45, "r²SCAN_gap_with_the_coupling_eV": 3.45, "valence_top_at": "Γ", "conduction_bottom_at": "zone-boundary point k = (0, 0, 0.5)", "valence_spin_splitting_meV": 0, "valence_spin_splitting_coefficient_α_eV_Å": 0, "conduction_spin_splitting_meV": 0, "conduction_spin_splitting_coefficient_α_eV_Å": 0}, "structure": {"cell": {"a": 8.052, "b": 10.035, "c": 10.744, "alpha": 64.83, "beta": 72.53, "gamma": 67.79}, "sites": [["C", "2i", 0.0221, 0.1446, 0.3024], ["C", "2i", 0.0389, 0.3764, 0.2896], ["C", "2i", 0.0483, -0.0093, 0.3277], ["C", "2i", 0.0702, 0.0463, 0.7152], ["C", "2i", 0.1024, 0.473, 0.3122], ["C", "2i", 0.1232, 0.2169, 0.3338], ["C", "2i", 0.1135, 0.5836, 0.7868], ["C", "2i", 0.1229, 0.7406, 0.7633], ["C", "2i", 0.2135, 0.932, 0.7806], ["C", "2i", 0.1985, 0.2337, 0.93], ["C", "2i", 0.2413, 0.7777, 0.8048], ["C", "2i", 0.2549, 0.4095, 0.3769], ["C", "2i", 0.2776, 0.1544, 0.3958], ["C", "2i", 0.2865, 0.4662, 0.7543], ["C", "2i", 0.3432, 0.2521, 0.4163], ["C", "2i", 0.3491, 0.3139, 0.8696], ["C", "2i", 0.3893, 0.3466, 0.9833], ["C", "2i", 0.4779, 0.7931, 0.1838], ["H", "2i", 0.0351, 0.5957, 0.2811], ["H", "2i", 0.0534, 0.1661, 0.6933], ["H", "2i", 0.0627, 0.5334, 0.8984], ["H", "2i", 0.0677, 0.3058, 0.9649], ["H", "2i", 0.1557, 0.9006, 0.3827], ["H", "2i", 0.1791, 0.1998, 0.8526], ["H", "2i", 0.235, 0.1304, 1.0206], ["H", "2i", 0.3062, 0.9632, 0.8113], ["H", "2i", 0.2723, 0.4247, 0.0254], ["H", "2i", 0.3054, 0.4831, 0.3968], ["H", "2i", 0.3437, 0.0314, 0.4298], ["H", "2i", 0.3549, 0.6895, 0.8535], ["H", "2i", 0.3646, 0.7432, 0.225], ["H", "2i", 0.4179, 0.619, 0.4521], ["H", "2i", 0.4381, 0.9007, 0.0976], ["H", "2i", 0.4264, 0.2394, 0.0707], ["H", "2i", 0.4641, 0.2067, 0.4633], ["H", "2i", 0.5024, 0.397, 0.9418], ["H", "2i", 0.4988, 0.8205, 0.2651], ["O", "2i", 0.3228, 0.6306, 0.5337], ["N", "2i", 0.3845, 0.4877, 0.6336]], "relaxed_in": "r²SCAN+rVV10", "starting_structure": "a measured one from the Crystallography Open Database"}, "ground_state": {"method": "r²SCAN+rVV10", "program": "dft", "energy_above_hull_meV_per_atom": 177, "magnetic_order": "none"}, "notes_on_the_results": {"notes": ["Without the coupling, neither edge is a threefold level that lies clear of the other bands, so no split-off energy is given.", "The remaining notes are on the crystal's structure and ground state.", "Its volume ends 7% smaller than in the measured structure from which it began. The calculation leaves out thermal and zero-point expansion."]}, "run_times": {"this_property": ["r²SCAN single point, 2 runs (78 atoms): 12 s (18 k-points) and 42 s (60 k-points) on 16 vCPUs.", "r²SCAN single point with band energies, 2 runs (78 atoms, 18 k-points): 21 s (bands at 14 k-points) and 28 s (bands at 69 k-points) on 16 vCPUs.", "r²SCAN+SOC single point with band energies (78 atoms, 18 k-points, with a search for the band edges over many further k-points): 28 s on 16 vCPUs (AMD EPYC).", "Together these used 35 vCPU-minutes."]}}